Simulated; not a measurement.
{"formula": "RbCaScCl6", "space_group": "P-31c", "property": "electric field gradients and quadrupole couplings", "method": {"name": "r²SCAN+rVV10", "program": "dft", "known_error": "In our tests on 74 crystals, 83 quadrupole couplings of various elements lay typically 10% from the measured ones, and within 25% four times in five, though small ones can be far off."}, "notes": ["The gradients are for atoms at rest. Vzz is the tensor's principal value of largest size. A coupling is the size of eQVzz/h, for the isotope's tabulated quadrupole moment Q (Stone, IAEA, INDC(NDS)-0833, 2021).", "The remaining notes are on the crystal's structure and ground state.", "The gap of a halide in r²SCAN+rVV10 is typically 25 to 35% too narrow, by our tests."], "structure": {"cell": {"a": 6.852, "c": 13.732}, "sites": [["Rb", "2b", 0, 0, 0], ["Ca", "2c", "1/3", "2/3", 0.25], ["Sc", "2d", "2/3", "1/3", 0.25], ["Cl", "12i", 0.0246, 0.3851, 0.6439]], "relaxed_in": "r²SCAN+rVV10", "starting_structure": "a calculated one from the Alexandria database"}, "values": {"sites": {"Rb": {"Vzz_1e21_V_per_m2": -1.19, "asymmetry": 0.0, "isotope": "87Rb", "quadrupole_coupling_size_MHz": 3.83, "highest_NQR_line_MHz": 1.92}, "Ca": {"Vzz_1e21_V_per_m2": 0.75, "asymmetry": 0.0, "isotope": "43Ca", "quadrupole_coupling_size_MHz": 0.744, "highest_NQR_line_MHz": 0.159}, "Sc": {"Vzz_1e21_V_per_m2": -0.27, "asymmetry": 0.0, "isotope": "45Sc", "quadrupole_coupling_size_MHz": 1.45, "highest_NQR_line_MHz": 0.31}, "Cl": {"Vzz_1e21_V_per_m2": 4.62, "asymmetry": 0.66, "Vzz_axis": "towards a neighbouring Sc", "isotope": "35Cl", "quadrupole_coupling_size_MHz": 9.13, "highest_NQR_line_MHz": 4.89}}}, "ground_state": {"method": "r²SCAN+rVV10", "program": "dft", "energy_above_hull_meV_per_atom": 22, "magnetic_order": "none"}, "notes_on_the_results": {"notes": ["By Löwdin's projections, Cl's p orbital along the axis of Vzz holds 1.80 electrons, and the two across it 1.88 each on average. These counts move charge from anions to cations, so they compare only between sites with like neighbours, and to about 0.03 electron. In our tests an imbalance of under 0.2 electron followed the gradient poorly."]}, "run_times": {"this_property": ["r²SCAN+rVV10 single point with electric field gradients (18 atoms, 75 k-points): 30 s on 4 vCPUs (Intel Xeon).", "r²SCAN+rVV10 single point (18 atoms, 75 k-points): 51 s on 4 vCPUs (Intel Xeon).", "Together these used 5.4 vCPU-minutes."]}}